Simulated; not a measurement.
{"formula": "Sr2H3B5O11", "space_group": "C2", "property": "spin–orbit splittings at the band edges", "method": {"name": "r²SCAN with spin–orbit coupling", "program": "dft", "known_error": "In our tests on 11 semiconductors with no atom heavier than tellurium, r²SCAN's split-off energies were typically 5% under the measured ones (in Carrier and Wei, arXiv:cond-mat/0403409), while its gaps are usually too narrow, and its spin splittings have had only one test against measurement (Sakano et al., arXiv:1205.3005)."}, "notes": ["The bands, and so the gap, were made self-consistent with spin–orbit coupling, with no atom moved.", "Coordinates of k are in the reciprocal axes of the conventional cell.", "The remaining notes are on the crystal's structure and ground state.", "The gap in r²SCAN is typically 20 to 30% too narrow, by our tests."], "structure": {"cell": {"a": 10.231, "b": 8.017, "c": 6.384, "beta": 127.71}, "sites": [["Sr", "4c", 0.2033, 0, 0.9139], ["H", "2a", 0, 0.7256, 0], ["H", "4c", -0.0151, 0.6922, 0.7147], ["B", "2b", 0, 0.3839, 0.5], ["B", "4c", 0.0736, 0.2167, 0.2546], ["B", "4c", 0.2327, 0.4688, 0.4922], ["O", "2a", 0, 0.1391, 0], ["O", "4c", 0.0527, 0.2915, 0.7358], ["O", "4c", 0.0679, 0.7246, 0.8969], ["O", "4c", 0.1435, 0.4935, 0.5838], ["O", "4c", 0.1455, 0.0754, 0.4518], ["O", "4c", 0.2012, 0.3399, 0.3257]], "relaxed_in": "r²SCAN", "starting_structure": "a measured one from the Crystallography Open Database"}, "values": {"r²SCAN_gap_without_the_coupling_eV": 6.18, "r²SCAN_gap_with_the_coupling_eV": 6.18, "valence_top_at": "near k = (0.16, 0, −0.37)", "conduction_bottom_at": "Γ", "valence_spin_splitting_meV": 6, "conduction_spin_splitting_meV": 0, "conduction_spin_splitting_coefficient_α_eV_Å": "under 0.05"}, "ground_state": {"method": "r²SCAN", "program": "dft", "energy_above_hull_meV_per_atom": 0, "magnetic_order": "none"}, "notes_on_the_results": {"notes": ["Without the coupling, neither edge is a threefold level that lies clear of the other bands, so no split-off energy is given.", "Spins at the valence edge: the band's two branches lie 5.6 meV apart. The edge is a valley away from the k-points at which time reversal makes them meet, so it has no linear coefficient.", "Spins at the conduction edge: the band's two branches lie within 1 meV of each other. Near Γ they have no splitting that is linear in k, or one with a coefficient under 0.05 eV Å."]}, "run_times": {"this_property": ["r²SCAN+SOC single point with band energies (21 atoms, 45 k-points, with a search for the band edges over many further k-points): 48 s on 16 vCPUs (AMD EPYC)."]}}